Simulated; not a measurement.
{"formula": "KNa2NbBr8", "space_group": "P-1", "property": "relaxed structure and formation energy", "method": {"name": "r²SCAN+rVV10", "program": "dft"}, "notes": ["The hull is built from a list of measured and predicted phases of these elements, in the same method. Most of those were relaxed by a learned potential and then loosely by DFT, which in a few left the potential's cell as it was.", "In our tests the cohesive energies of 22 transition metals missed by 0.4 eV per atom on average, and a compound carries its elements' errors in proportion.", "A label such as Br1 counts that element's sites, in the structure's order.", "The formation energy is relative to bcc K, bcc Na, bcc Nb and solid Br₂.", "Our list of phases has no other structure of this formula, so none was compared."], "caution": "Some of these results are doubtful; see the notes after them.", "values": {"formation_energy_eV_per_atom": -1.362, "energy_above_hull_meV_per_atom": 80, "cohesive_energy_eV_per_atom": 3.18, "band_gap_eV": 1.03, "gap_is_direct": false, "least_direct_gap_eV": 1.06, "density_g_per_cm3": 3.79, "volume_Å3_per_atom": 29.87, "magnetic_order": "none", "dimensions_of_bonding": 3, "is_polar": false, "nearest_neighbours_Å": {"Nb–Br": 2.51, "Na–Br": 2.8, "K–Br": 3.15}, "neighbours": {"K": "8 Br (6 at 3.15 to 3.43 and 2 at 3.90 Å) [4 more Br at 4.57 to 4.61 Å]", "Na": "7 Br at 2.80 to 3.58 Å [1 more Br at 4.01 Å]", "Nb": "6 Br (2 at 2.51, 2 at 2.53 and 2 at 2.56 Å) [NbBr₆ octahedron]", "Br1": "1 Nb at 2.56 Å, 1 Na at 3.12 Å and 2 K at 3.43 and 3.90 Å", "Br2": "1 Nb at 2.53 Å, 1 Na at 3.17 Å and 1 K at 3.36 Å", "Br3": "1 Nb at 2.51 Å and 2 Na at 3.18 and 3.23 Å", "Br4": "3 Na (1 at 2.80, 1 at 2.91 and 1 at 3.58 Å) and 1 K at 3.15 Å"}, "lowest_mixture_of_other_formulas": [{"formula": "KNbBr6", "space_group": "C2/c", "share_of_atoms": 0.667, "formation_energy_eV_per_atom": -1.262, "structure_is_by_analogy": true}, {"formula": "NaBr", "space_group": "Fm-3m", "share_of_atoms": 0.333, "formation_energy_eV_per_atom": -1.8, "structure_is_from": "the Materials Project"}], "energy_above_that_mixture_meV_per_atom": 80}, "structure": {"cell": {"a": 6.911, "b": 6.35, "c": 9.158, "alpha": 114.46, "beta": 91.17, "gamma": 99.93}, "sites": [["K", "1a", 0, 0, 0], ["Na", "2i", 0.5269, 0.2023, 0.8047], ["Nb", "1b", 0, 0, 0.5], ["Br", "2i", 0.0216, 0.6774, 0.2202], ["Br", "2i", 0.1587, 0.7836, 0.6315], ["Br", "2i", 0.3357, 0.2192, 0.4925], ["Br", "2i", 0.432, 0.2989, 0.1194]], "relaxed_in": "r²SCAN+rVV10", "before_relaxation": {"source": "a calculated one from the Alexandria database", "space_group": "P-1", "cell": {"a": 6.666, "b": 7.817, "c": 9.724, "alpha": 111.74, "beta": 92.3, "gamma": 99.82}, "sites": [["K", "1a", 0, 0, 0], ["Na", "2i", 0.4777, 0.3266, 0.8052], ["Nb", "1b", 0, 0, 0.5], ["Br", "2i", 0.099, 0.7802, 0.2501], ["Br", "2i", 0.2546, 0.9047, 0.6453], ["Br", "2i", 0.271, 0.2704, 0.5001], ["Br", "2i", 0.4381, 0.2797, 0.0762]]}}, "notes_on_the_results": {"notes": ["DFT reaches this structure both by itself and after a learned potential has taken the relaxation's first steps. No distortion of lower symmetry was looked for, except any that an order of spins or orbitals brings, so the crystal may be unstable against one.", "The crystal's relaxation moved far from the starting structure.", "Through its 7 Br, Na shares edges with 3 Na and 2 Nb, and corners with 2 Na. Through its 6 Br, Nb shares edges with 4 Na. That count leaves out K.", "No moments survive from a start with parallel spins.", "The band gap is indirect, from a point near k = (0.07, −0.3, 0.6) to the zone-boundary point k = (0, 0, 0.5). The least direct gap lies at the zone-boundary point k = (0, 0, 0.5). Here k is in the reciprocal axes of the conventional cell.", "At its size, the gap in r²SCAN+rVV10 is typically 20 to 40% too narrow, by our tests, and can be under half the real one."], "on_the_method": {"known_error": "On compounds with a large volume per atom in our tests, it missed measured formation enthalpies by 0.06 eV per atom and volumes by 1.7% on average. Its competing phases and elements may have used any of our builds. Put on one zero, their energies agreed within 0.13 meV per atom in nine of ten, but about one magnetic run in fifty ended in another state."}}, "run_times": {"relaxation_and_ground_state": ["The learned potential PET-MAD, first guess at the structure, which DFT may not use (12 atoms): 14 s on 4 vCPUs (AMD EPYC).", "r²SCAN+rVV10 single point, 3 runs (12 atoms): from 4 s (120 k-points) to 24 s (24 k-points, spin-polarised) on 16 vCPUs, summing to 36 s.", "r²SCAN+rVV10 relaxation, 4 runs (12 atoms): from 5 s (32 k-points, 2 steps) to 12 s (24 k-points, 10 steps) on 16 vCPUs, summing to 30 s.", "r²SCAN+rVV10 single point with band energies, 3 runs (12 atoms, 32 k-points): from 3 s (bands at 15 k-points) to 5 s (bands at 105 k-points) on 16 vCPUs (AMD EPYC), summing to 12 s.", "Together these used 22 vCPU-minutes."]}}